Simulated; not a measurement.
{"formula": "MnGeO3", "space_group": "Pbca", "property": "magnetic order and moments", "units": {"net spin moment": "μB per formula unit", "spin moment of Mn": "μB"}, "notes": ["An atom's calculated moment is the spin within a sphere whose radius is about 0.4 of its shortest bond. That isn't what is measured: in an ionic crystal it leaves out part of the ion's spin, a tenth in one test. So no difference from a measured moment is worked out.", "A hybrid's magnetic order is among a few collinear orders from r²SCAN's search.", "A ground state's net spin moment is of the spins alone.", "A ground state's spin moment of Mn is of the spin within an atomic sphere.", "A ground state's magnetic order is among collinear orders.", "The starting structure is a calculated one from the Materials Project, with 80 atoms in the primitive cell.", "The ground states with a U are in r²SCAN+U (U = 1.7 eV on Mn) and PBE+U (U = 3.9 eV on Mn).", "Each ground state has the lowest of a few collinear magnetic orders, which needn't be the real crystal's.", "A method without structure_from relaxed the crystal itself. Its time sums all of its runs on this crystal, with any search of magnetic orders. A method with structure_from starts from that ground state, whose runs its time leaves out, and so does one with relaxed_again_from, which then relaxes the crystal by its own method. Runs on elements and free atoms, which many crystals share, are mostly left out too. Machines differ, so like runs' times can differ severalfold. K-points are counted before symmetry."], "caution": "Some of these results are doubtful; see the notes after them.", "calculated": {"the local density approximation": [{"method": "LDA", "program": "our DFT code", "qualified_as": {"net spin moment": "in its own antiferromagnetic order"}, "caution": "Some of these results are doubtful; see the notes after them.", "values": {"magnetic order": "antiferromagnetic", "net spin moment": 0.0, "spin moment of Mn": 3.88}, "vCPU_hours": 56, "longest_run": "Our DFT code, LDA relaxation (80 atoms, 40 k-points, spin-polarised, 6 steps): 11 min on 16 vCPUs (Intel Xeon)", "notes_on_the_results": {"notes": ["By our own fit to the orders' energies, the couplings compete. So a non-collinear order, which this search leaves out, may be lower."]}}], "GGAs": [{"method": "AM05", "program": "VASP 6.6.1", "qualified_as": {"net spin moment": "in its own antiferromagnetic order"}, "values": {"magnetic order": "antiferromagnetic", "net spin moment": 0.0, "spin moment of Mn": 4.01}}, {"method": "BLYP", "program": "our DFT code", "qualified_as": {"net spin moment": "in its own antiferromagnetic order"}, "values": {"magnetic order": "antiferromagnetic", "net spin moment": 0.0, "spin moment of Mn": 4.08}, "vCPU_hours": 34, "longest_run": "Our DFT code, BLYP single point with band energies (80 atoms, 48 k-points, bands at 45 k-points, spin-polarised): 12 min on 16 vCPUs (Intel Xeon)"}, {"method": "PBE", "program": "our DFT code", "qualified_as": {"net spin moment": "in its own antiferromagnetic order"}, "values": {"magnetic order": "antiferromagnetic", "net spin moment": 0.0, "spin moment of Mn": 4.06}, "vCPU_hours": 37, "longest_run": "Our DFT code, PBE single point with band energies (80 atoms, 40 k-points, bands at 8 k-points, spin-polarised): 20 min on 16 vCPUs (Intel Xeon)"}, {"method": "PBEsol", "program": "our DFT code", "qualified_as": {"net spin moment": "in its own antiferromagnetic order"}, "caution": "Some of these results are doubtful; see the notes after them.", "values": {"magnetic order": "antiferromagnetic", "net spin moment": 0.0, "spin moment of Mn": 3.98}, "vCPU_hours": 32, "longest_run": "Our DFT code, PBEsol single point with band energies (80 atoms, 40 k-points, bands at 8 k-points, spin-polarised): 6.8 min on 16 vCPUs (Intel Xeon)"}, {"method": "revPBE", "program": "our DFT code", "qualified_as": {"net spin moment": "in its own antiferromagnetic order"}, "values": {"magnetic order": "antiferromagnetic", "net spin moment": 0.0, "spin moment of Mn": 4.11}, "vCPU_hours": 32, "longest_run": "Our DFT code, revPBE single point (80 atoms, 40 k-points, spin-polarised): 7.1 min on 16 vCPUs (Intel Xeon)"}, {"method": "RPBE", "program": "our DFT code", "qualified_as": {"net spin moment": "in its own antiferromagnetic order"}, "values": {"magnetic order": "antiferromagnetic", "net spin moment": 0.0, "spin moment of Mn": 4.13}, "vCPU_hours": 27, "longest_run": "Our DFT code, RPBE single point (80 atoms, 40 k-points, spin-polarised): 13 min on 16 vCPUs (Intel Xeon)"}], "GGAs with dispersion forces": [{"method": "BEEF-vdW", "program": "VASP 6.6.1", "qualified_as": {"net spin moment": "in its own antiferromagnetic order"}, "values": {"magnetic order": "antiferromagnetic", "net spin moment": 0.0, "spin moment of Mn": 4.14}}, {"method": "optB86b-vdW", "program": "VASP 6.6.1", "qualified_as": {"net spin moment": "in its own antiferromagnetic order"}, "values": {"magnetic order": "antiferromagnetic", "net spin moment": 0.0, "spin moment of Mn": 4.03}}, {"method": "optB88-vdW", "program": "VASP 6.6.1", "qualified_as": {"net spin moment": "in its own antiferromagnetic order"}, "caution": "Some of these results are doubtful; see the notes after them.", "values": {"magnetic order": "antiferromagnetic", "net spin moment": 0.0, "spin moment of Mn": 4.03}}, {"method": "PBE+D3", "program": "our DFT code", "qualified_as": {"net spin moment": "in its own antiferromagnetic order"}, "caution": "Some of these results are doubtful; see the notes after them.", "values": {"magnetic order": "antiferromagnetic", "net spin moment": 0.0, "spin moment of Mn": 4.02}, "vCPU_hours": 26, "longest_run": "Our DFT code, PBE+D3 relaxation (80 atoms, 24 k-points, spin-polarised, 5 steps): 8.4 min on 16 vCPUs (Intel Xeon)"}, {"method": "rev-vdW-DF2", "program": "VASP 6.6.1", "qualified_as": {"net spin moment": "in its own antiferromagnetic order"}, "caution": "Some of these results are doubtful; see the notes after them.", "values": {"magnetic order": "antiferromagnetic", "net spin moment": 0.0, "spin moment of Mn": 4.03}}, {"method": "revPBE+D3", "program": "our DFT code", "qualified_as": {"net spin moment": "in its own antiferromagnetic order"}, "caution": "Some of these results are doubtful; see the notes after them.", "values": {"magnetic order": "antiferromagnetic", "net spin moment": 0.0, "spin moment of Mn": 4.05}, "vCPU_hours": 28, "longest_run": "Our DFT code, revPBE+D3 single point with band energies (80 atoms, 40 k-points, bands at 45 k-points, spin-polarised): 9.4 min on 16 vCPUs (Intel Xeon)"}, {"method": "rVV10", "program": "VASP 6.6.1", "qualified_as": {"net spin moment": "in its own antiferromagnetic order"}, "notes": ["The ground state's runs didn't search the filling of the open d or f shell, so a state of lower energy, perhaps with a gap, may have been missed."], "values": {"magnetic order": "antiferromagnetic", "net spin moment": 0.0, "spin moment of Mn": 4.0}}, {"method": "vdW-DF-cx", "program": "VASP 6.6.1", "qualified_as": {"net spin moment": "in its own antiferromagnetic order"}, "values": {"magnetic order": "antiferromagnetic", "net spin moment": 0.0, "spin moment of Mn": 4.03}}, {"method": "vdW-DF2", "program": "VASP 6.6.1", "qualified_as": {"net spin moment": "in its own antiferromagnetic order"}, "values": {"magnetic order": "antiferromagnetic", "net spin moment": 0.0, "spin moment of Mn": 4.07}}, {"method": "vdW-DF3-opt2", "program": "VASP 6.6.1", "qualified_as": {"net spin moment": "in its own antiferromagnetic order"}, "values": {"magnetic order": "antiferromagnetic", "net spin moment": 0.0, "spin moment of Mn": 4.01}}], "meta-GGAs": [{"method": "LAK", "program": "VASP 6.6.1", "qualified_as": {"net spin moment": "in its own antiferromagnetic order"}, "values": {"magnetic order": "antiferromagnetic", "net spin moment": 0.0, "spin moment of Mn": 4.2}}, {"method": "MS2", "program": "VASP 6.6.1", "qualified_as": {"net spin moment": "in its own antiferromagnetic order"}, "values": {"magnetic order": "antiferromagnetic", "net spin moment": 0.0, "spin moment of Mn": 4.11}}, {"method": "r²SCAN", "program": "our DFT code", "qualified_as": {"net spin moment": "in its own antiferromagnetic order"}, "values": {"magnetic order": "antiferromagnetic", "net spin moment": 0.0, "spin moment of Mn": 4.15}, "vCPU_hours": 28, "longest_run": "Our DFT code, r²SCAN single point with band energies (80 atoms, 40 k-points, bands at 6 k-points, spin-polarised): 8.0 min on 16 vCPUs (Intel Xeon)"}, {"method": "r²SCAN", "program": "VASP 6.6.1", "qualified_as": {"net spin moment": "in its own antiferromagnetic order"}, "values": {"magnetic order": "antiferromagnetic", "net spin moment": 0.0, "spin moment of Mn": 4.15}}, {"method": "r²SCAN+D3", "program": "our DFT code", "qualified_as": {"net spin moment": "in its own antiferromagnetic order"}, "caution": "Some of these results are doubtful; see the notes after them.", "values": {"magnetic order": "antiferromagnetic", "net spin moment": 0.0, "spin moment of Mn": 4.14}, "vCPU_hours": 35, "longest_run": "Our DFT code, r²SCAN+D3 single point (80 atoms, 12 k-points, spin-polarised, light settings): 3.9 min on 16 vCPUs (Intel Xeon)"}, {"method": "r²SCAN+D4", "program": "our DFT code", "qualified_as": {"net spin moment": "in its own antiferromagnetic order"}, "values": {"magnetic order": "antiferromagnetic", "net spin moment": 0.0, "spin moment of Mn": 4.14}, "vCPU_hours": 36, "longest_run": "Our DFT code, r²SCAN+D4 single point (80 atoms, 12 k-points, spin-polarised, light settings): 3.9 min on 16 vCPUs (Intel Xeon)"}, {"method": "r²SCAN+rVV10", "program": "our DFT code", "qualified_as": {"net spin moment": "in its own antiferromagnetic order"}, "values": {"magnetic order": "antiferromagnetic", "net spin moment": 0.0, "spin moment of Mn": 4.13}, "vCPU_hours": 39, "longest_run": "Our DFT code, r²SCAN+rVV10 relaxation (80 atoms, 24 k-points, spin-polarised, 5 steps): 9.4 min on 16 vCPUs (Intel Xeon)"}, {"method": "SCAN", "program": "VASP 6.6.1", "qualified_as": {"net spin moment": "in its own antiferromagnetic order"}, "values": {"magnetic order": "antiferromagnetic", "net spin moment": 0.0, "spin moment of Mn": 4.14}}], "functionals with a Hubbard U": [{"method": "PBE+U", "program": "our DFT code", "qualified_as": {"net spin moment": "in its own antiferromagnetic order"}, "values": {"magnetic order": "antiferromagnetic", "net spin moment": 0.0, "spin moment of Mn": 4.22}, "vCPU_hours": 25, "longest_run": "Our DFT code, PBE+U relaxation (80 atoms, 48 k-points, spin-polarised, 5 steps): 15 min on 16 vCPUs (Intel Xeon)"}, {"method": "r²SCAN+U", "program": "our DFT code", "qualified_as": {"net spin moment": "in its own antiferromagnetic order"}, "values": {"magnetic order": "antiferromagnetic", "net spin moment": 0.0, "spin moment of Mn": 4.21}, "vCPU_hours": 29, "longest_run": "Our DFT code, r²SCAN+U single point with band energies (80 atoms, 40 k-points, bands at 23 k-points, spin-polarised): 17 min on 16 vCPUs (Intel Xeon)"}], "hybrid functionals": [{"method": "B3LYP", "program": "our DFT code", "qualified_as": {"net spin moment": "in its own antiferromagnetic order"}, "values": {"magnetic order": "antiferromagnetic", "net spin moment": 0.0, "spin moment of Mn": 4.21}, "vCPU_hours": 63, "longest_run": "Our DFT code, B3LYP single point (80 atoms, 4 k-points, spin-polarised): 21 min on 32 vCPUs (Intel Xeon)"}, {"method": "HSE06", "program": "our DFT code", "qualified_as": {"net spin moment": "in its own antiferromagnetic order"}, "values": {"magnetic order": "antiferromagnetic", "net spin moment": 0.0, "spin moment of Mn": 4.22}, "vCPU_hours": 54, "longest_run": "Our DFT code, HSE06 single point (80 atoms, 4 k-points, spin-polarised): 10 min on 32 vCPUs (Intel Xeon)"}, {"method": "HSE06+D3", "program": "our DFT code", "qualified_as": {"net spin moment": "in its own antiferromagnetic order"}, "caution": "Some of these results are doubtful; see the notes after them.", "values": {"magnetic order": "antiferromagnetic", "net spin moment": 0.0, "spin moment of Mn": 4.19}, "vCPU_hours": 67, "longest_run": "Our DFT code, HSE06+D3 single point (80 atoms, 4 k-points, spin-polarised): 16 min on 32 vCPUs (Intel Xeon)"}, {"method": "HSEsol", "program": "our DFT code", "qualified_as": {"net spin moment": "in its own antiferromagnetic order"}, "values": {"magnetic order": "antiferromagnetic", "net spin moment": 0.0, "spin moment of Mn": 4.18}, "vCPU_hours": 135, "longest_run": "Our DFT code, HSEsol relaxation (80 atoms, 4 k-points, spin-polarised, 7 steps): 82 min on 32 vCPUs (Intel Xeon)"}, {"method": "PBE0", "program": "our DFT code", "qualified_as": {"net spin moment": "in its own antiferromagnetic order"}, "values": {"magnetic order": "antiferromagnetic", "net spin moment": 0.0, "spin moment of Mn": 4.22}, "vCPU_hours": 58, "longest_run": "Our DFT code, PBE0 single point (80 atoms, 4 k-points, spin-polarised): 18 min on 32 vCPUs (Intel Xeon)"}, {"method": "r²SCAN0", "program": "our DFT code", "qualified_as": {"net spin moment": "in its own antiferromagnetic order"}, "values": {"magnetic order": "antiferromagnetic", "net spin moment": 0.0, "spin moment of Mn": 4.25}, "vCPU_hours": 54, "longest_run": "Our DFT code, r²SCAN0 single point (80 atoms, 4 k-points, spin-polarised): 14 min on 32 vCPUs (Intel Xeon)"}, {"method": "r²SCANh", "program": "our DFT code", "qualified_as": {"net spin moment": "in its own antiferromagnetic order"}, "values": {"magnetic order": "antiferromagnetic", "net spin moment": 0.0, "spin moment of Mn": 4.2}, "vCPU_hours": 51, "longest_run": "Our DFT code, r²SCANh single point (80 atoms, 4 k-points, spin-polarised): 15 min on 32 vCPUs (Intel Xeon)"}]}, "without_a_value": [{"methods": ["revTPSS in VASP"], "why": "It gave no result. It was stopped before it finished."}, {"methods": ["OFR2 in VASP"], "why": "Our set-up doesn't run it."}], "notes_on_the_results": {"notes_on_several_methods": [{"methods": ["LDA", "PBEsol", "optB88-vdW", "PBE+D3", "rev-vdW-DF2"], "note": "The order that is lowest in the list has no final run to set against this one, so the pattern of the opposed spins is in doubt."}, {"methods": ["PBE+D3", "revPBE+D3", "r²SCAN+D3", "HSE06+D3"], "note": "D3's coefficients change steeply with this crystal's size, which may have given it a false cell, energy, modulus or magnetic order."}]}}